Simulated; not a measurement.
{"formula": "Sr2ZnAl3", "space_group": "Pmm2", "property": "plasma frequency and Fermi velocity", "method": {"name": "r²SCAN", "program": "The DFT code and BoltzTraP2 26.3.1", "known_error": "In our tests on 28 metals, its plasma frequencies missed the measured ones by 13% in the median and were mostly too high, most of all in the magnets Fe and FeSn, at 1.7 and 2.6 times the measured."}, "notes": ["BoltzTraP2 interpolated the bands from 3952 irreducible k-points. The sums over the Fermi surface are at 300 K, without spin–orbit coupling. The plasma frequency is Drude's, unscreened. All electrons are taken to have one mean free path λ, which isn't calculated. Correlations that make electrons heavier are left out."], "caution": "The crystal's structure or ground state is in some doubt; see the notes after the results.", "structure": {"cell": {"a": 4.266, "b": 4.618, "c": 8.023}, "sites": [["Sr", "1a", 0, 0, 0], ["Sr", "1b", 0, 0.5, 0.4915], ["Zn", "1c", 0.5, 0, 0.3275], ["Al", "1c", 0.5, 0, 0.6577], ["Al", "1d", 0.5, 0.5, 0.1661], ["Al", "1d", 0.5, 0.5, 0.8296]], "relaxed_in": "r²SCAN", "starting_structure": "a calculated one from the Alexandria database"}, "values": {"plasma_frequency_eV": 4.45, "rms_fermi_velocity_1e5_m_per_s": 6.65, "resistivity_times_mean_free_path_1e-16_ohm_m2": 17.5, "lowest_plasma_frequency_eV": 3.01, "highest_plasma_frequency_eV": 6.34, "resistivity_times_mean_free_path_along_best_axis_1e-16_ohm_m2": 9.17, "resistivity_times_mean_free_path_along_worst_axis_1e-16_ohm_m2": 33.6}, "ground_state": {"method": "r²SCAN", "program": "dft", "energy_above_hull_meV_per_atom": 54, "magnetic_order": "none"}, "notes_on_the_results": {"notes": ["The plasma frequency is 6.34 eV along a, 3.17 along b and 3.01 along c, with a root mean square of 4.45. On their own k-mesh, these sums have 0.45 states per eV and atom at the Fermi level.", "The resistivity times λ is 9.17 × 10⁻¹⁶ Ω m² along a, 30.4 along b and 33.6 along c, with a harmonic mean of 17.5.", "The remaining notes are on the crystal's structure and ground state.", "Another structure of this formula, one from Alexandria in space group Cm, lies 40 meV per atom below the crystal."]}, "run_times": {"this_property": ["r²SCAN single point with band energies (6 atoms, 280 k-points, bands at 92 k-points): 25 s on 4 vCPUs (Intel Xeon).", "r²SCAN single point with band energies, 9 runs (6 atoms, 280 k-points): from 5 s (bands at 224 k-points) to 23 s (bands at 1,976 k-points) on 16 vCPUs, summing to 1.9 min.", "BoltzTraP2, band interpolation and Boltzmann transport, 4 runs (6 atoms, 6 bands): from 5 s (92 irreducible k-points) to 14 s (1,500 irreducible k-points) on 4 vCPUs (Intel Xeon), summing to 34 s.", "BoltzTraP2, band interpolation and Boltzmann transport (6 atoms, 6 bands, 3,952 irreducible k-points): 53 s on 32 vCPUs (AMD EPYC).", "Together these used 63 vCPU-minutes."]}}